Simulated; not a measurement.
{"what": "One Ar atom of 50 eV hits bare Mo(110), along the normal, as an ion from a plasma would", "aimed_at": "point 1 of an evenly scattered sequence", "series": "Other records change one of the energy, the projectile, the angle, the aim and the surface.", "method": "Born–Oppenheimer dynamics on r²SCAN forces from plane-wave PAW DFT in VASP, at a cutoff of 400 eV, with the PAW files Mo_sv_GW and Ar_GW, the Γ point, Gaussian smearing of 0.2 eV and no dipole correction. Our script moved the atoms by velocity Verlet, with a varying time step. The slab was relaxed in r²SCAN, to forces of 0.03 eV/Å, and starts at rest, with no thermal or zero-point motion. The Ar arrives as a neutral atom with 50 eV far from the surface, and stands for an ion that has been neutralised on its way in. The atoms at the slab's back are on weak springs, with friction and a mass of at least 16 daltons, so that they take up the shock as a deep solid would. Atoms over 5.4 Å to the side of the first contact have a weaker friction, which takes up what would have spread sideways, unless the projectile has touched them or they're off their sites. Spin-polarised states are tried as atoms come loose, but only for H and for those with two or more unpaired electrons when free, and not always for fast ones, which can be taken out from 1 Å beyond a bond's length. If a trial's state is lower, and the atom or group that gains the moment is loose, that gets the difference back as motion, having been pulled back by too high a state. Otherwise the difference is lost. Whatever comes clear of the slab is taken out of the cell, and its energy is corrected for the rest of its way by calculating it and the slab apart. The run ends 60 fs after the last atom had 1 eV or was on its way out, or at a limit of time or steps. It goes on for up to 510 fs after the hardest collision while a halogen, or a projectile heavier than He, is driven in and most of the energy is potential, since it may then rebound. If a bond has changed, an atom other than H is over 2 Å from its place, or the slab has gained or lost an atom, it's then relaxed with its back held, which is a sudden quench.", "surface": "The slab was cut from the bulk crystal, with 5 atomic layers. The lowest 2 are held at the bulk's places. For this impact it was repeated sideways, to 2.17 times the area. The cell is Mo₁₃₀, over 182 Å², and 8.8 Å thick. Here only 26 atoms count as its back, and the rest are free.", "known_errors": "This is one trajectory, and no yield or mean. The first collision changes smoothly with the aim and the energy, but what leaves and what damage stays can change wholly with a shift of a few tenths of an Å, as a real surface's vibrations would bring. The surface is undamaged, where one under a plasma is soon disordered. The electrons stay in their ground state, so an ion's neutralisation energy and any heating of the electrons are left out. Along the part of its path that lies no more than 1 Å outside the slab, Lindhard and Scharff's formula puts the projectile's loss to them at 1.2 eV (2% of its energy), which is only a rough guide for so slow an atom. The usual cells' sizes and frictions were tested with the learned potential NEP89 and a ZBL repulsion, on 780 impacts of Ar at 25 to 75 eV on 13 surfaces, against cells of about 800 to 1,500 atoms, which for the amorphous ones were wider but no deeper. The projectile's fate was the same in 97%, and the energy that it kept differed by a mean 0.4% of the impact's. Where either cell lost an atom off its top, both lost as many in about 70%. The counts of broken bonds differed by 28% of their mean. In r²SCAN this method passed our check against measured scattering and trapping of noble gases on Pt and W, which doesn't test damage or sputtering. For Xe of 4 to 14 eV on Pt(111), the 89 of 96 trajectories that left at the measured angles lost a mean 47% of their energy, against 53% measured at 800 K (Rettner, Barker and Bethune, Phys. Rev. Lett. 67, 2183 (1991), read off a later replot). Their mean error was 11% of the loss, and 34% of its larger changes, of which 94% had the right sign. That met the mark that we had set beforehand. Of He atoms of 8, 15 and 25 eV on W(100), in a narrower cell of 64 atoms with the c(2×2) reconstruction, 0 of 32, 4 of 32, 9 of 32 weren't reflected, which a thin slab and a short run overstate, against 1%, 6%, 20% measured (van Gorkum and Kornelsen, Radiat. Eff. 52, 25 (1980)). That met the mark that we had set beforehand.", "depths": "Depths count down from the host's top, which is the highest atom of its own elements in the slab at rest, outside any loose molecule, and are negative above that. Bonds are judged by distance.", "first_atoms_near_the_line_of_flight_in_r²SCAN": [{"atom": "Mo", "depth_Å": 0.0, "off_the_line_by_Å": 0.87, "bonded_to": "10 Mo", "its_shortest_bond_Å": 2.64, "Bader_charge_e": -0.06}, {"atom": "Mo", "depth_Å": 2.12, "off_the_line_by_Å": 0.84, "bonded_to": "14 Mo", "its_shortest_bond_Å": 2.64, "Bader_charge_e": 0.06}, {"atom": "Mo", "depth_Å": 4.37, "off_the_line_by_Å": 0.87, "bonded_to": "14 Mo", "its_shortest_bond_Å": 2.72, "Bader_charge_e": 0.02}, {"atom": "Mo", "depth_Å": 6.62, "off_the_line_by_Å": 0.84, "bonded_to": "14 Mo", "its_shortest_bond_Å": 2.64, "Bader_charge_e": 0.05}], "outcome_in_r²SCAN": "The Ar is reflected, and keeps 7.88 eV (15.8% of its energy). Nothing else leaves within 473 fs. Once relaxed, atoms of the slab that have moved by over 1 Å: 2 Mo (the deepest began level with the host's top), of which 1 took a like atom's place. The furthest move is 2.95 Å. Bonds between its remaining atoms that are broken: 12 Mo–Mo. New ones: 6 Mo–Mo (2.61 to 3.11 Å).", "the_trajectory_in_r²SCAN": {"fs": 473, "steps": 129, "the_projectile's_greatest_depth_Å": -0.5, "its_closest_approaches_Å": {"Mo": 1.45}, "what_came_clear": [{"what": "Ar", "through": "the top", "clear_after_fs": 100, "kinetic_energy_far_away_eV": 7.88, "degrees_from_the_normal": 13, "turned_by_degrees": 167, "cost_of_the_rest_of_its_way_when_taken_out_eV": 0.04}], "greatest_kinetic_energy_of_one_of_the_slab's_atoms_eV": {"Mo": {"in_the_trajectory": 17.5, "from_a_head-on_collision_of_two_free_atoms": 41.51}}, "where_the_energy_is_at_the_end_eV": {"the_motion_of_all_that_left": 7.88, "the_motion_of_all_that_stayed": 6.12, "potential_energy": 12.38, "taken_up_by_friction": 23.57, "lost_by_the_total's_error": 0.05}, "some_steps": {"columns": ["fs", "the projectile's depth, Å", "its kinetic energy, eV", "its nearest atom, Å", "the slab's kinetic energy, eV", "the potential energy, eV"], "rows": [[0.8, -4.12, 50.03, "Mo 4.21", 0.0, -0.03], [5.0, -3.47, 50.0, "Mo 3.58", 0.0, -0.01], [9.2, -2.82, 49.8, "Mo 2.95", 0.0, 0.18], [13.4, -2.17, 48.77, "Mo 2.34", 0.0, 1.19], [17.7, -1.52, 41.6, "Mo 1.76", 0.12, 8.19], [23.0, -0.92, 18.44, "Mo 1.45", 6.5, 25.2], [24.2, -0.84, 17.7, "Mo 1.49", 10.09, 22.18], [30.9, -0.57, 16.6, "Mo 1.75", 18.27, 15.03], [55.4, -1.22, 6.97, "Mo 2.44", 28.23, 14.76], [66.4, -1.86, 7.68, "Mo 3.02", 21.44, 20.88], [77.0, -2.49, 7.88, "Mo 3.56", 22.07, 19.87], [98.0, -3.75, 7.92, "Mo 4.59", 15.69, 25.3], [143.1, null, null, null, 8.8, 25.55], [437.1, null, null, null, 5.94, 13.29]]}}, "the_hardest_collision": {"about": "The step with the greatest force on the projectile, before anything had left. Its potential energy counts from the slab at rest and the projectile far away, and is a single point in each method on r²SCAN's structures. ", "fs": 23.0, "depth_Å": -0.92, "nearest_atom": "Mo", "distance_Å": 1.45, "r²SCAN_force_eV_per_Å": 83.0, "the_projectile's_kinetic_energy_eV": 18.44, "potential_energy_eV": {"r²SCAN": 25.2, "r²SCAN+rVV10": 25.0, "PBEsol": 24.03, "RPBE": 25.9}, "the_methods'_spread": "1.87 eV, which is 4% of the impact's energy"}, "afterwards": {"about": "The slab was relaxed in r²SCAN to forces of 0.05 eV/Å, which can leave a few tenths of an eV of strain. The lasting energy is that of this slab, and of each atom or group that was taken out, relaxed and at rest, over the untouched slab's and the free projectile's. The other methods' are single points on r²SCAN's structures. One k-point couples the damage to its periodic images, so each method's value includes +0.48 eV, by which a shifted 2×2 mesh changes r²SCAN's on the same structures.", "lasting_energy_eV (negative is downhill)": {"r²SCAN": 2.97, "r²SCAN+rVV10": 3.07, "PBEsol": 3.05, "RPBE": 2.79}, "methods_on_its_sign": "they agree", "starting_places_with_no_like_atom_within_1_Å": "1 Mo", "the_furthest_moves_of_over_1_Å": ["Mo from 4.63 -0.64 0.00 to 5.60 -2.74 1.82", "Mo from 2.26 0.70 0.00 to 4.74 -0.69 0.11"]}, "starting_structure": {"about": "36 atoms at and beneath the first contact, relaxed in r²SCAN. All places are in Cartesian Å, with x and y from the aim, and z from the host's top. The line of flight crosses x = y = 0 at z = 2.00.", "cell": [[8.532, -10.725, 0.0], [13.745, 4.022, 0.0], [0.0, 0.0, 22.8]], "atoms": ["Mo -0.59 -0.64 0.00", "Mo -0.11 2.04 0.00", "Mo 2.26 0.70 0.00", "Mo 1.78 -1.98 0.00", "Mo -2.95 0.70 0.00", "Mo -1.06 -3.32 0.00", "Mo -3.43 -1.98 0.00", "Mo -2.48 3.38 0.00", "Mo 2.73 3.38 0.00", "Mo 4.63 -0.64 0.00", "Mo 0.36 4.72 0.00", "Mo 1.31 -4.66 0.00", "Mo 4.15 -3.32 0.00", "Mo 5.10 2.04 0.00", "Mo -5.33 2.04 0.00", "Mo -5.80 -0.64 0.00", "Mo 0.84 0.03 -2.12", "Mo -1.53 1.37 -2.12", "Mo -2.01 -1.31 -2.12", "Mo 0.36 -2.65 -2.12", "Mo 1.31 2.71 -2.12", "Mo 3.21 -1.31 -2.12", "Mo 3.68 1.37 -2.12", "Mo -1.06 4.05 -2.12", "Mo -4.38 0.03 -2.12", "Mo -2.48 -3.99 -2.12", "Mo -3.90 2.71 -2.12", "Mo 2.73 -3.99 -2.12", "Mo -0.11 -5.33 -2.12", "Mo -0.59 -0.64 -4.37", "Mo -0.11 2.04 -4.37", "Mo 2.26 0.70 -4.37", "Mo 1.78 -1.98 -4.37", "Mo -2.96 0.70 -4.37", "Mo -1.06 -3.32 -4.37", "Mo -3.43 -1.98 -4.37"]}, "run_times": ["r²SCAN relaxation in VASP, 2 runs (130 atoms): 4,029 to 4,378 s each on 32 vCPUs (AMD EPYC).", "single points of a free atom or molecule in VASP, in several spin states (r²SCAN) (1 atoms): 32 s on 16 vCPUs (AMD EPYC).", "a leg of a r²SCAN trajectory in VASP, 5 runs (131 atoms): 2,420 to 12,436 s each on 32 vCPUs (AMD EPYC, Intel Xeon).", "single points in VASP (r²SCAN, r²SCAN+rVV10, PBEsol, RPBE), 3 runs (130 to 131 atoms): 1,325 to 2,795 s each on 32 vCPUs (AMD EPYC).", "single points of a free atom or molecule in VASP, in several spin states (r²SCAN, r²SCAN+rVV10, PBEsol, RPBE) (1 atoms): 54 s on 16 vCPUs (AMD EPYC).", "r²SCAN relaxation in VASP, after an impact (130 atoms): 6,483 s on 32 vCPUs (Intel Xeon).", "single point in VASP (r²SCAN), 2 runs (130 atoms): 3,817 to 6,353 s each on 32 vCPUs (AMD EPYC, Intel Xeon).", "r²SCAN single point in VASP, with Bader's charges by critic2 (130 atoms): 1,314 s on 32 vCPUs (AMD EPYC)."]}